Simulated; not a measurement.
{"series": "A molecule breaks one of a surface atom's bonds (the etchant: HF; the surface: amorphous SiO₂ with 4.1 F per nm²; the site: 1; the bond: to *O (a back bond); the atom's end groups: F₂; the atom's bonds to the solid: 2; the earlier steps: 1 × HF)", "what_changes": "the proton's relay", "about": "These values are gathered from the members' own records, and the series may have further members that aren't given here. A pair of members is compared in the methods that have both. The methods disagree on it if two put it in opposite orders, each by more than any stated margin, and it's otherwise too close to tell if one is within that margin. Signs are counted likewise. A percentage is null where the mean size is within the margin. Agreement between methods doesn't show that they're right.", "quantities": [{"quantity": "the barrier from the lowest earlier minimum on the surface to the saddle, in eV", "methods_and_checks": ["Plane-wave PAW DFT on slabs in VASP 6.6.1, with no zero-point terms. A learned potential proposed the structures, r²SCAN+rVV10 converged them, and any other method is a single point on those. Where 17 saddles from the same search were set against experiments, mostly for small molecules on silicon and metals, r²SCAN+rVV10's energy from the gas was off by 0.38 eV on average (70% of their mean size), and too low in 16. Against seven measured activation energies of eliminations from silanes, halodisilanes and germanes in the gas, r²SCAN+rVV10 with zero-point terms was off by 0.18 eV on average (8%), and missed our mark on the changes between like reactions (0.28 eV off, or about 100% of their mean size). On those molecules ωB97M-V (7%) and CCSD(T) (5%) met our marks. The highest step of one atom's removal didn't predict the measured activation energies of eight whole etches of Si and SiO₂, and missed our mark. Three of those, all by halogens or their atoms, had a stage for which no path to a stable product was found, and the other five were off by 0.8 eV on average (about 80%). These checks, and any counts of repeated searches, are from calculations in our DFT code, another code. The quickest 26 of 28 steps that were searched afresh in both codes had the same sort of outcome, though in one a search found only a part of the path. Their r²SCAN+rVV10 barriers and other energies differed by a mean 0.018 eV (under 2%), and by at most 0.05 eV but for two reaction energies (0.13 and 0.28 eV), whose searches probably found different products. The other 2 weren't compared. RPBE has no dispersion term, so can put a state that dispersion binds, as it does a large adsorbed molecule, far too high. The methods' agreement is therefore also counted without it. A value “on a cluster” is a hybrid's on the slab, corrected to the named method on a cluster that is cut from it, and so isn't independent of that hybrid's."], "members": [{"member": "HF", "note": "Its own record lists a doubt.", "r²SCAN+rVV10": 0.87, "CCSD(T) on a cluster": 1.12, "HSE06-D3(BJ)": 0.95, "rev-vdW-DF2": 0.8, "RPBE": 0.97, "ωB97M-V on a cluster": 0.98}, {"member": "H₂O", "note": "Only a later part of the step has a saddle."}, {"member": "NH₃", "note": "Its own record lists a doubt.", "r²SCAN+rVV10": 0.32, "CCSD(T) on a cluster": 0.35, "HSE06-D3(BJ)": 0.29, "rev-vdW-DF2": 0.28, "RPBE": 0.3, "ωB97M-V on a cluster": 0.37}, {"member": "none", "note": "Its own record lists a doubt.", "r²SCAN+rVV10": 1.09, "CCSD(T) on a cluster": 1.33, "HSE06-D3(BJ)": 1.19, "rev-vdW-DF2": 1.05, "RPBE": 1.26, "ωB97M-V on a cluster": 1.22}], "agreement": {"margin": 0.03, "all methods but CCSD(T) on a cluster and RPBE and ωB97M-V on a cluster": {"on_each_member's_sign": {"agree": 3, "disagree": 0}, "on_each_pair's_order": {"agree": 3, "disagree": 0}}, "all methods": {"on_each_member's_sign": {"agree": 3, "disagree": 0}, "on_each_pair's_order": {"agree": 3, "disagree": 0}}, "HSE06-D3(BJ) against r²SCAN+rVV10": {"on_each_member's_sign": {"agree": 3, "disagree": 0}, "on_each_pair's_order": {"agree": 3, "disagree": 0}, "mean_difference": 0.05, "mean_absolute_difference_as_percent_of_the_mean_size": 9.2, "mean_absolute_difference_in_changes_between_members_as_percent_of_their_mean_size": 16.9}, "rev-vdW-DF2 against r²SCAN+rVV10": {"on_each_member's_sign": {"agree": 3, "disagree": 0}, "on_each_pair's_order": {"agree": 3, "disagree": 0}, "mean_difference": -0.05, "mean_absolute_difference_as_percent_of_the_mean_size": 6.6, "mean_absolute_difference_in_changes_between_members_as_percent_of_their_mean_size": 3.9}, "CCSD(T) on a cluster against r²SCAN+rVV10": {"on_each_member's_sign": {"agree": 3, "disagree": 0}, "on_each_pair's_order": {"agree": 3, "disagree": 0}, "mean_difference": 0.173, "mean_absolute_difference_as_percent_of_the_mean_size": 22.8, "mean_absolute_difference_in_changes_between_members_as_percent_of_their_mean_size": 28.6}, "RPBE against r²SCAN+rVV10": {"on_each_member's_sign": {"agree": 3, "disagree": 0}, "on_each_pair's_order": {"agree": 3, "disagree": 0}, "mean_difference": 0.0833, "mean_absolute_difference_as_percent_of_the_mean_size": 12.7, "mean_absolute_difference_in_changes_between_members_as_percent_of_their_mean_size": 24.7}, "ωB97M-V on a cluster against r²SCAN+rVV10": {"on_each_member's_sign": {"agree": 3, "disagree": 0}, "on_each_pair's_order": {"agree": 3, "disagree": 0}, "mean_difference": 0.0967, "mean_absolute_difference_as_percent_of_the_mean_size": 12.7, "mean_absolute_difference_in_changes_between_members_as_percent_of_their_mean_size": 10.4}}}, {"quantity": "the largest rise on the whole way from the reactants to the products, any desorption included, in eV", "methods_and_checks": ["Plane-wave PAW DFT on slabs in VASP 6.6.1, with no zero-point terms. A learned potential proposed the structures, r²SCAN+rVV10 converged them, and any other method is a single point on those. Where 17 saddles from the same search were set against experiments, mostly for small molecules on silicon and metals, r²SCAN+rVV10's energy from the gas was off by 0.38 eV on average (70% of their mean size), and too low in 16. Against seven measured activation energies of eliminations from silanes, halodisilanes and germanes in the gas, r²SCAN+rVV10 with zero-point terms was off by 0.18 eV on average (8%), and missed our mark on the changes between like reactions (0.28 eV off, or about 100% of their mean size). On those molecules ωB97M-V (7%) and CCSD(T) (5%) met our marks. The highest step of one atom's removal didn't predict the measured activation energies of eight whole etches of Si and SiO₂, and missed our mark. Three of those, all by halogens or their atoms, had a stage for which no path to a stable product was found, and the other five were off by 0.8 eV on average (about 80%). These checks, and any counts of repeated searches, are from calculations in our DFT code, another code. The quickest 26 of 28 steps that were searched afresh in both codes had the same sort of outcome, though in one a search found only a part of the path. Their r²SCAN+rVV10 barriers and other energies differed by a mean 0.018 eV (under 2%), and by at most 0.05 eV but for two reaction energies (0.13 and 0.28 eV), whose searches probably found different products. The other 2 weren't compared. RPBE has no dispersion term, so can put a state that dispersion binds, as it does a large adsorbed molecule, far too high. The methods' agreement is therefore also counted without it. A value “on a cluster” is a hybrid's on the slab, corrected to the named method on a cluster that is cut from it, and so isn't independent of that hybrid's."], "members": [{"member": "HF", "note": "Its own record lists a doubt.", "r²SCAN+rVV10": 0.87, "CCSD(T) on a cluster": 1.12, "HSE06-D3(BJ)": 0.95, "rev-vdW-DF2": 0.8, "RPBE": 0.97, "ωB97M-V on a cluster": 0.98}, {"member": "H₂O", "note": "Only a later part of the step has a saddle."}, {"member": "NH₃", "note": "Its own record lists a doubt. It includes the relay's own desorption.", "r²SCAN+rVV10": 0.92, "CCSD(T) on a cluster": 0.7, "HSE06-D3(BJ)": 0.8, "rev-vdW-DF2": 0.84, "RPBE": 0.3, "ωB97M-V on a cluster": 0.8}, {"member": "none", "note": "Its own record lists a doubt.", "r²SCAN+rVV10": 1.09, "CCSD(T) on a cluster": 1.33, "HSE06-D3(BJ)": 1.19, "rev-vdW-DF2": 1.05, "RPBE": 1.41, "ωB97M-V on a cluster": 1.22}], "agreement": {"margin": 0.03, "all methods but CCSD(T) on a cluster and RPBE and ωB97M-V on a cluster": {"on_each_member's_sign": {"agree": 3, "disagree": 0}, "on_each_pair's_order": {"agree": 2, "disagree": 1}}, "all methods": {"on_each_member's_sign": {"agree": 3, "disagree": 0}, "on_each_pair's_order": {"agree": 2, "disagree": 1}}, "HSE06-D3(BJ) against r²SCAN+rVV10": {"on_each_member's_sign": {"agree": 3, "disagree": 0}, "on_each_pair's_order": {"agree": 2, "disagree": 1}, "mean_difference": 0.02, "mean_absolute_difference_as_percent_of_the_mean_size": 10.4, "mean_absolute_difference_in_changes_between_members_as_percent_of_their_mean_size": 100.0}, "rev-vdW-DF2 against r²SCAN+rVV10": {"on_each_member's_sign": {"agree": 3, "disagree": 0}, "on_each_pair's_order": {"agree": 3, "disagree": 0}, "mean_difference": -0.0633, "mean_absolute_difference_as_percent_of_the_mean_size": 6.6, "mean_absolute_difference_in_changes_between_members_as_percent_of_their_mean_size": 18.2}, "CCSD(T) on a cluster against r²SCAN+rVV10": {"on_each_member's_sign": {"agree": 3, "disagree": 0}, "on_each_pair's_order": {"agree": 2, "disagree": 1}, "mean_difference": 0.09, "mean_absolute_difference_as_percent_of_the_mean_size": 24.7, "mean_absolute_difference_in_changes_between_members_as_percent_of_their_mean_size": 213.6}, "RPBE against r²SCAN+rVV10": {"on_each_member's_sign": {"agree": 3, "disagree": 0}, "on_each_pair's_order": {"agree": 2, "disagree": 1}, "mean_difference": -0.0667, "mean_absolute_difference_as_percent_of_the_mean_size": 36.1, "mean_absolute_difference_in_changes_between_members_as_percent_of_their_mean_size": 427.3}, "ωB97M-V on a cluster against r²SCAN+rVV10": {"on_each_member's_sign": {"agree": 3, "disagree": 0}, "on_each_pair's_order": {"agree": 2, "disagree": 1}, "mean_difference": 0.04, "mean_absolute_difference_as_percent_of_the_mean_size": 12.5, "mean_absolute_difference_in_changes_between_members_as_percent_of_their_mean_size": 113.6}}}, {"quantity": "the saddle's energy from the gas, in eV", "methods_and_checks": ["Plane-wave PAW DFT on slabs in VASP 6.6.1, with no zero-point terms. A learned potential proposed the structures, r²SCAN+rVV10 converged them, and any other method is a single point on those. Where 17 saddles from the same search were set against experiments, mostly for small molecules on silicon and metals, r²SCAN+rVV10's energy from the gas was off by 0.38 eV on average (70% of their mean size), and too low in 16. Against seven measured activation energies of eliminations from silanes, halodisilanes and germanes in the gas, r²SCAN+rVV10 with zero-point terms was off by 0.18 eV on average (8%), and missed our mark on the changes between like reactions (0.28 eV off, or about 100% of their mean size). On those molecules ωB97M-V (7%) and CCSD(T) (5%) met our marks. The highest step of one atom's removal didn't predict the measured activation energies of eight whole etches of Si and SiO₂, and missed our mark. Three of those, all by halogens or their atoms, had a stage for which no path to a stable product was found, and the other five were off by 0.8 eV on average (about 80%). These checks, and any counts of repeated searches, are from calculations in our DFT code, another code. The quickest 26 of 28 steps that were searched afresh in both codes had the same sort of outcome, though in one a search found only a part of the path. Their r²SCAN+rVV10 barriers and other energies differed by a mean 0.018 eV (under 2%), and by at most 0.05 eV but for two reaction energies (0.13 and 0.28 eV), whose searches probably found different products. The other 2 weren't compared. RPBE has no dispersion term, so can put a state that dispersion binds, as it does a large adsorbed molecule, far too high. The methods' agreement is therefore also counted without it. A value “on a cluster” is a hybrid's on the slab, corrected to the named method on a cluster that is cut from it, and so isn't independent of that hybrid's."], "members": [{"member": "HF", "note": "Its own record lists a doubt.", "r²SCAN+rVV10": -0.13, "CCSD(T) on a cluster": 0.43, "HSE06-D3(BJ)": 0.21, "rev-vdW-DF2": 0.01, "RPBE": 0.97, "ωB97M-V on a cluster": 0.24}, {"member": "H₂O", "note": "Only a later part of the step has a saddle."}, {"member": "NH₃", "note": "Its own record lists a doubt.", "r²SCAN+rVV10": -1.23, "CCSD(T) on a cluster": -0.77, "HSE06-D3(BJ)": -0.94, "rev-vdW-DF2": -1.04, "RPBE": -0.1, "ωB97M-V on a cluster": -0.93}, {"member": "none", "note": "Its own record lists a doubt.", "r²SCAN+rVV10": 0.64, "CCSD(T) on a cluster": 1.02, "HSE06-D3(BJ)": 0.88, "rev-vdW-DF2": 0.74, "RPBE": 1.41, "ωB97M-V on a cluster": 0.88}], "agreement": {"margin": 0.03, "all methods but CCSD(T) on a cluster and RPBE and ωB97M-V on a cluster": {"on_each_member's_sign": {"agree": 2, "disagree": 1}, "on_each_pair's_order": {"agree": 3, "disagree": 0}}, "all methods": {"on_each_member's_sign": {"agree": 2, "disagree": 1}, "on_each_pair's_order": {"agree": 3, "disagree": 0}}, "HSE06-D3(BJ) against r²SCAN+rVV10": {"on_each_member's_sign": {"agree": 2, "disagree": 1}, "on_each_pair's_order": {"agree": 3, "disagree": 0}, "mean_difference": 0.29, "mean_absolute_difference_as_percent_of_the_mean_size": 43.5, "mean_absolute_difference_in_changes_between_members_as_percent_of_their_mean_size": 5.3}, "rev-vdW-DF2 against r²SCAN+rVV10": {"on_each_member's_sign": {"agree": 2, "disagree": 0, "too_close_to_tell": 1}, "on_each_pair's_order": {"agree": 3, "disagree": 0}, "mean_difference": 0.143, "mean_absolute_difference_as_percent_of_the_mean_size": 21.5, "mean_absolute_difference_in_changes_between_members_as_percent_of_their_mean_size": 4.8}, "CCSD(T) on a cluster against r²SCAN+rVV10": {"on_each_member's_sign": {"agree": 2, "disagree": 1}, "on_each_pair's_order": {"agree": 3, "disagree": 0}, "mean_difference": 0.467, "mean_absolute_difference_as_percent_of_the_mean_size": 70.0, "mean_absolute_difference_in_changes_between_members_as_percent_of_their_mean_size": 9.6}, "RPBE against r²SCAN+rVV10": {"on_each_member's_sign": {"agree": 2, "disagree": 1}, "on_each_pair's_order": {"agree": 3, "disagree": 0}, "mean_difference": 1.0, "mean_absolute_difference_as_percent_of_the_mean_size": 150.0, "mean_absolute_difference_in_changes_between_members_as_percent_of_their_mean_size": 19.3}, "ωB97M-V on a cluster against r²SCAN+rVV10": {"on_each_member's_sign": {"agree": 2, "disagree": 1}, "on_each_pair's_order": {"agree": 3, "disagree": 0}, "mean_difference": 0.303, "mean_absolute_difference_as_percent_of_the_mean_size": 45.5, "mean_absolute_difference_in_changes_between_members_as_percent_of_their_mean_size": 7.0}}}, {"quantity": "the adsorption energy, in eV", "methods_and_checks": ["Plane-wave PAW DFT on slabs in VASP 6.6.1, with no zero-point terms. A learned potential proposed the structures, r²SCAN+rVV10 converged them, and any other method is a single point on those. Where 17 saddles from the same search were set against experiments, mostly for small molecules on silicon and metals, r²SCAN+rVV10's energy from the gas was off by 0.38 eV on average (70% of their mean size), and too low in 16. Against seven measured activation energies of eliminations from silanes, halodisilanes and germanes in the gas, r²SCAN+rVV10 with zero-point terms was off by 0.18 eV on average (8%), and missed our mark on the changes between like reactions (0.28 eV off, or about 100% of their mean size). On those molecules ωB97M-V (7%) and CCSD(T) (5%) met our marks. The highest step of one atom's removal didn't predict the measured activation energies of eight whole etches of Si and SiO₂, and missed our mark. Three of those, all by halogens or their atoms, had a stage for which no path to a stable product was found, and the other five were off by 0.8 eV on average (about 80%). These checks, and any counts of repeated searches, are from calculations in our DFT code, another code. The quickest 26 of 28 steps that were searched afresh in both codes had the same sort of outcome, though in one a search found only a part of the path. Their r²SCAN+rVV10 barriers and other energies differed by a mean 0.018 eV (under 2%), and by at most 0.05 eV but for two reaction energies (0.13 and 0.28 eV), whose searches probably found different products. The other 2 weren't compared. RPBE has no dispersion term, so can put a state that dispersion binds, as it does a large adsorbed molecule, far too high. The methods' agreement is therefore also counted without it. A value “on a cluster” is a hybrid's on the slab, corrected to the named method on a cluster that is cut from it, and so isn't independent of that hybrid's."], "members": [{"member": "HF", "note": "Its own record lists a doubt.", "r²SCAN+rVV10": -1.0, "CCSD(T) on a cluster": -0.69, "HSE06-D3(BJ)": -0.74, "rev-vdW-DF2": -0.79, "RPBE": 0.0, "ωB97M-V on a cluster": -0.74}, {"member": "H₂O", "note": "Its own record lists a doubt. Its path starts with one bond already parted, for which no saddle was located.", "r²SCAN+rVV10": -1.09, "CCSD(T) on a cluster": -0.81, "HSE06-D3(BJ)": -0.88, "rev-vdW-DF2": -0.91, "RPBE": -0.21, "ωB97M-V on a cluster": -0.88}, {"member": "NH₃", "note": "Its own record lists a doubt.", "r²SCAN+rVV10": -1.32, "CCSD(T) on a cluster": -0.98, "HSE06-D3(BJ)": -1.11, "rev-vdW-DF2": -1.16, "RPBE": -0.41, "ωB97M-V on a cluster": -1.06}, {"member": "none", "note": "Its own record lists a doubt.", "r²SCAN+rVV10": -0.45, "CCSD(T) on a cluster": -0.31, "HSE06-D3(BJ)": -0.31, "rev-vdW-DF2": -0.31, "RPBE": 0.15, "ωB97M-V on a cluster": -0.34}], "agreement": {"margin": 0.03, "all methods but CCSD(T) on a cluster and RPBE and ωB97M-V on a cluster": {"on_each_member's_sign": {"agree": 4, "disagree": 0}, "on_each_pair's_order": {"agree": 6, "disagree": 0}}, "all methods": {"on_each_member's_sign": {"agree": 2, "disagree": 1, "too_close_to_tell": 1}, "on_each_pair's_order": {"agree": 6, "disagree": 0}}, "HSE06-D3(BJ) against r²SCAN+rVV10": {"on_each_member's_sign": {"agree": 4, "disagree": 0}, "on_each_pair's_order": {"agree": 6, "disagree": 0}, "mean_difference": 0.205, "mean_absolute_difference_as_percent_of_the_mean_size": 21.2, "mean_absolute_difference_in_changes_between_members_as_percent_of_their_mean_size": 13.3}, "rev-vdW-DF2 against r²SCAN+rVV10": {"on_each_member's_sign": {"agree": 4, "disagree": 0}, "on_each_pair's_order": {"agree": 6, "disagree": 0}, "mean_difference": 0.173, "mean_absolute_difference_as_percent_of_the_mean_size": 17.9, "mean_absolute_difference_in_changes_between_members_as_percent_of_their_mean_size": 8.5}, "CCSD(T) on a cluster against r²SCAN+rVV10": {"on_each_member's_sign": {"agree": 4, "disagree": 0}, "on_each_pair's_order": {"agree": 6, "disagree": 0}, "mean_difference": 0.268, "mean_absolute_difference_as_percent_of_the_mean_size": 27.7, "mean_absolute_difference_in_changes_between_members_as_percent_of_their_mean_size": 23.3}, "RPBE against r²SCAN+rVV10": {"on_each_member's_sign": {"agree": 2, "disagree": 1, "too_close_to_tell": 1}, "on_each_pair's_order": {"agree": 6, "disagree": 0}, "mean_difference": 0.848, "mean_absolute_difference_as_percent_of_the_mean_size": 87.8, "mean_absolute_difference_in_changes_between_members_as_percent_of_their_mean_size": 45.6}, "ωB97M-V on a cluster against r²SCAN+rVV10": {"on_each_member's_sign": {"agree": 4, "disagree": 0}, "on_each_pair's_order": {"agree": 6, "disagree": 0}, "mean_difference": 0.21, "mean_absolute_difference_as_percent_of_the_mean_size": 21.8, "mean_absolute_difference_in_changes_between_members_as_percent_of_their_mean_size": 18.5}}}, {"quantity": "the reaction energy, in eV", "methods_and_checks": ["Plane-wave PAW DFT on slabs in VASP 6.6.1, with no zero-point terms. A learned potential proposed the structures, r²SCAN+rVV10 converged them, and any other method is a single point on those. Where 17 saddles from the same search were set against experiments, mostly for small molecules on silicon and metals, r²SCAN+rVV10's energy from the gas was off by 0.38 eV on average (70% of their mean size), and too low in 16. Against seven measured activation energies of eliminations from silanes, halodisilanes and germanes in the gas, r²SCAN+rVV10 with zero-point terms was off by 0.18 eV on average (8%), and missed our mark on the changes between like reactions (0.28 eV off, or about 100% of their mean size). On those molecules ωB97M-V (7%) and CCSD(T) (5%) met our marks. The highest step of one atom's removal didn't predict the measured activation energies of eight whole etches of Si and SiO₂, and missed our mark. Three of those, all by halogens or their atoms, had a stage for which no path to a stable product was found, and the other five were off by 0.8 eV on average (about 80%). These checks, and any counts of repeated searches, are from calculations in our DFT code, another code. The quickest 26 of 28 steps that were searched afresh in both codes had the same sort of outcome, though in one a search found only a part of the path. Their r²SCAN+rVV10 barriers and other energies differed by a mean 0.018 eV (under 2%), and by at most 0.05 eV but for two reaction energies (0.13 and 0.28 eV), whose searches probably found different products. The other 2 weren't compared. RPBE has no dispersion term, so can put a state that dispersion binds, as it does a large adsorbed molecule, far too high. The methods' agreement is therefore also counted without it. A value “on a cluster” is a hybrid's on the slab, corrected to the named method on a cluster that is cut from it, and so isn't independent of that hybrid's. A relay comes back unchanged, so it can't change this energy. Any differences here only show which forms of the surface and the product each case's search found."], "members": [{"member": "HF", "note": "Its own record lists a doubt.", "r²SCAN+rVV10": -0.73, "CCSD(T) on a cluster": -0.6, "HSE06-D3(BJ)": -0.6, "rev-vdW-DF2": -0.63, "RPBE": -0.24, "ωB97M-V on a cluster": -0.64}, {"member": "H₂O", "note": "Its own record lists a doubt.", "r²SCAN+rVV10": -0.73, "CCSD(T) on a cluster": -0.6, "HSE06-D3(BJ)": -0.6, "rev-vdW-DF2": -0.63, "RPBE": -0.24, "ωB97M-V on a cluster": -0.64}, {"member": "NH₃", "note": "Its own record lists a doubt.", "r²SCAN+rVV10": -0.73, "CCSD(T) on a cluster": -0.6, "HSE06-D3(BJ)": -0.6, "rev-vdW-DF2": -0.63, "RPBE": -0.23, "ωB97M-V on a cluster": -0.64}, {"member": "none", "note": "Its own record lists a doubt. It's to the lowest product found, which is at another bond or site than the path. The path's own is -0.47 eV in r²SCAN+rVV10.", "r²SCAN+rVV10": -0.73, "HSE06-D3(BJ)": -0.6, "rev-vdW-DF2": -0.63, "RPBE": -0.25}], "agreement": {"margin": 0.03, "all methods but CCSD(T) on a cluster and RPBE and ωB97M-V on a cluster": {"on_each_member's_sign": {"agree": 4, "disagree": 0}, "on_each_pair's_order": {"agree": 0, "disagree": 0, "too_close_to_tell": 6}}, "all methods": {"on_each_member's_sign": {"agree": 4, "disagree": 0}, "on_each_pair's_order": {"agree": 0, "disagree": 0, "too_close_to_tell": 6}}, "HSE06-D3(BJ) against r²SCAN+rVV10": {"on_each_member's_sign": {"agree": 4, "disagree": 0}, "on_each_pair's_order": {"agree": 0, "disagree": 0, "too_close_to_tell": 6}, "mean_difference": 0.13, "mean_absolute_difference_as_percent_of_the_mean_size": 17.8, "mean_absolute_difference_in_changes_between_members_as_percent_of_their_mean_size": null}, "rev-vdW-DF2 against r²SCAN+rVV10": {"on_each_member's_sign": {"agree": 4, "disagree": 0}, "on_each_pair's_order": {"agree": 0, "disagree": 0, "too_close_to_tell": 6}, "mean_difference": 0.1, "mean_absolute_difference_as_percent_of_the_mean_size": 13.7, "mean_absolute_difference_in_changes_between_members_as_percent_of_their_mean_size": null}, "RPBE against r²SCAN+rVV10": {"on_each_member's_sign": {"agree": 4, "disagree": 0}, "on_each_pair's_order": {"agree": 0, "disagree": 0, "too_close_to_tell": 6}, "mean_difference": 0.49, "mean_absolute_difference_as_percent_of_the_mean_size": 67.1, "mean_absolute_difference_in_changes_between_members_as_percent_of_their_mean_size": null}, "CCSD(T) on a cluster against r²SCAN+rVV10": {"on_each_member's_sign": {"agree": 3, "disagree": 0}, "on_each_pair's_order": {"agree": 0, "disagree": 0, "too_close_to_tell": 3}, "mean_difference": 0.13, "mean_absolute_difference_as_percent_of_the_mean_size": 17.8, "mean_absolute_difference_in_changes_between_members_as_percent_of_their_mean_size": null}, "ωB97M-V on a cluster against r²SCAN+rVV10": {"on_each_member's_sign": {"agree": 3, "disagree": 0}, "on_each_pair's_order": {"agree": 0, "disagree": 0, "too_close_to_tell": 3}, "mean_difference": 0.09, "mean_absolute_difference_as_percent_of_the_mean_size": 12.3, "mean_absolute_difference_in_changes_between_members_as_percent_of_their_mean_size": null}}}]}